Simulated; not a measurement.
{"formula": "Li3DySb2", "space_group": "P-3m1", "property": "point defect", "of": {"defect": "Sb vacancy"}, "method": {"name": "r²SCAN supercell at one k-point, searched from several starting structures in PBEsol, corrected for its size, and set against HSE06's band edges", "program": "VASP 6.6.1, with our DFT code for the band edges and the permittivity, and pydefect 0.10.1 for the correction", "known_error": "Seven anion vacancies' levels were 0.6 eV from measured ones on average; formation energies were 0.5 eV off for Schottky and Frenkel pairs, nearly all in halides, and a like calculation of neutral oxygen vacancies was 0.8 eV off; those tests had no host whose gap r²SCAN closes."}, "notes": ["The remaining notes are on the crystal's structure and ground state.", "Dy is calculated as trivalent, with its 4f electrons held in the core, so their moment and levels are left out. Its PAW file is pslibrary's, regenerated with an added f projector that was set by agreement with VASP.", "The ground state's values with spin–orbit coupling are our DFT code's without it, plus the changes that VASP finds in r²SCAN, since our DFT code can't add it with our PAW files that hold 4f electrons in the core."], "caution": "Some of these results are doubtful; see the notes after them.", "values": {"host_band_gap_eV": 0.12, "stable_charges": [1, 0], "further_charges_may_be_stable": true, "transition_levels": [{"charges": "+1/0", "above_valence_band_eV": 0.12, "below_conduction_band_eV": 0.01, "kind": "shallow donor"}], "formation_energy_with_fermi_level_at_valence_band_top_eV": {"+2": 1.29, "+1": 0.7, "0": 0.81}, "formation_energy_with_fermi_level_in_mid_gap_eV": 0.76, "growth_for_these_energies": {"favours_the_defect": "most", "chemical_potentials_from_elements_at_0_K_eV": {"Sb": -2.66}, "in_equilibrium_with": ["solid Li₃Sb from the Materials Project", "solid LiDySb (structure by analogy)"]}, "opposite_growth": {"chemical_potentials_from_elements_at_0_K_eV": {"Sb": 0.0}, "in_equilibrium_with": ["elemental Sb"], "adds_to_formation_energy_eV": 2.66}}, "structure": {"cell": {"a": 4.527, "c": 7.172}, "sites": [["Li", "1a", 0, 0, 0], ["Li", "2d", "1/3", "2/3", 0.1475], ["Dy", "1b", 0, 0, 0.5], ["Sb", "2d", "1/3", "2/3", 0.7479]], "relaxed_in": "r²SCAN", "starting_structure": "a calculated one from the Materials Project"}, "ground_state": {"method": "r²SCAN", "program": "our DFT code", "energy_above_hull_meV_per_atom": 0, "magnetic_order_without_4f_moments": "none"}, "notes_on_the_results": {"notes": ["Charges from +3 to +1 were calculated, in a supercell of 54 atoms whose images lie 10.6 Å apart. There, at one mean-value k-point, away from Γ, VASP relaxed six defect structures with PBEsol, and then, with r²SCAN, the best at each charge that the defect held. A relaxation stops, often at its first step in the second functional, once it is predicted to gain under 4 meV more in the first or 8 meV in the second, and that gain is counted. One that runs out of steps may have up to 50 meV left. The size correction (after Kumagai and Oba) uses a static permittivity of 24 to 28 by axis, from our DFT code's perturbation theory with r²SCAN. That functional gives this crystal next to no gap, so the permittivity is a rough one, from a coarse k-mesh that avoids the points of high symmetry.", "Aligned by the mean electrostatic potential, HSE06's valence-band top lies 0.13 eV below r²SCAN's, and its conduction-band bottom 0.01 eV below r²SCAN's, whose gap is 0.01 eV with the supercell's settings. Since its bands meet or nearly do, r²SCAN's edges needn't be the same states as HSE06's, so whatever rests on them is rough. Spin–orbit coupling is left out, and may narrow that gap by up to a few tenths of an eV. The 4f electrons of Dy are held in the core, so any band edge, level or trapping that they would bring is left out. Unless it is said below, a deep level stays put while those edges move, so its depth changes by that edge's shift.", "The level (+1/0) is shallow: no supercell had that charge, and a hydrogen-like model with a calculated band mass of 0.32 free-electron masses binds it by under 0.01 eV.", "At a charge of +1, its 7 nearest Li (at first 2.72 to 3.18 Å away) move by up to 0.2 Å outwards and 0.3 Å inwards, and its 3 nearest Dy (at first 3.16 Å away) move about 0.15 Å outwards.", "No run was made at a charge of 0, so a deeper state there isn't ruled out. No run was made at a negative charge, since the search stops where PBEsol shows no level of the defect's own for more electrons, so such a state isn't ruled out.", "With the Fermi level at the valence-band top, the formation energy is 2.38 eV at a charge of +3. By these runs that charge is never stable, and in a larger cell the defect may not keep it.", "At a charge of +2, where it isn't stable, the last carriers may be the band's own, which only so small a cell holds near the defect. With so narrow a gap in r²SCAN the bands are far from parabolic, so the band mass is rough, and so is a shallow level's depth.", "The remaining notes are on the crystal's structure and ground state.", "The ground state's bands, in r²SCAN, touch or overlap only slightly, and that functional can close a real gap."]}, "run_times": {"this_property": ["Our DFT code, r²SCAN single point, 2 runs (6 atoms): 6 s (100 k-points) and 8 s (384 k-points) on 4 vCPUs (AMD EPYC).", "Our DFT code, HSE06 single point with band energies (6 atoms, 144 k-points, bands at 1 k-point): 38 s on 16 vCPUs (AMD EPYC).", "Our DFT code, r²SCAN single point with band energies (6 atoms, 196 k-points, bands at 4 k-points): 7 s on 4 vCPUs (AMD EPYC).", "Our DFT code, r²SCAN DFPT permittivity and Born charges with their ground state (6 atoms, 75 k-points): 1.8 min on 4 vCPUs (AMD EPYC).", "Our DFT code, r²SCAN DFPT Γ-point phonons with their ground state (6 atoms, 75 k-points): 4.2 min on 4 vCPUs (AMD EPYC).", "pydefect, finite-size charge corrections, 9 runs: 2 to 3 s each on 4 vCPUs (AMD EPYC), summing to 19 s.", "Its runs, timed or not, include those on the perfect crystal, and any on an element, but not those behind its hull of competing phases."]}}